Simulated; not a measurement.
{"formula": "SrCeO2Br", "space_group": "Cmc2_1", "property": "magnetic ground state among collinear orders", "method": {"name": "r²SCAN+U (U = 1 eV on Ce)", "program": "dft", "known_error": "On oxides and halides of Ce and uranium we have tested it on only two measured magnets, which are too few to give its error."}, "notes": ["The moments are spins alone, and a site's is that within a sphere whose radius is about 0.4 of its atom's shortest bond.", "In our tests on UO₂, CeO₂ and CeF₃, the gap in r²SCAN+U was about 1 to 3 eV too narrow (against the measured gaps in Chen and Kaltsoyannis, J. Phys. Chem. C 126, 11426, 2022; Lukens et al., Chemical Science, 2023; and Itoh et al., Journal of Luminescence, 2009)."], "caution": "Some of these results are doubtful; see the notes after them.", "values": {"magnetic_order": "ferromagnetic", "kind_of_order_is_decided_in_this_method": false, "net_moment_μB_per_formula_unit": 1.0, "magnetisation_T": 0.1, "site_moments_μB": {"Ce": 0.91}, "list_of_orders": [{"order": "spins opposed in half of the Ce–Ce pairs at 3.60 Å, none at 5.87 Å, half at 6.09 Å and all at 7.19 Å", "energy_meV_per_magnetic_atom": -0.6}, {"order": "spins opposed in none of the Ce–Ce pairs at 3.60 Å, none at 5.87 Å, all at 6.09 Å and all at 7.19 Å", "energy_meV_per_magnetic_atom": -0.4}, {"order": "spins opposed in none of the Ce–Ce pairs at 3.60 Å, all at 5.87 Å, half at 6.09 Å and half at 7.19 Å", "energy_meV_per_magnetic_atom": -0.4}, {"order": "spins opposed in all of the Ce–Ce pairs at 3.60 Å, none at 5.87 Å, none at 6.09 Å and all at 7.19 Å", "energy_meV_per_magnetic_atom": -0.2}, {"order": "parallel spins", "energy_meV_per_magnetic_atom": 0}]}, "structure": {"cell": {"a": 5.875, "b": 13.129, "c": 5.84}, "sites": [["Sr", "4a", 0, 0.089, 0], ["Ce", "4a", 0, 0.42, 0.0052], ["O", "8b", 0.2369, 0.4999, 0.2491], ["Br", "4a", 0, 0.2489, 0.477]], "relaxed_in": "r²SCAN+U (U = 1 eV on Ce)", "starting_structure": "a calculated one, made by putting other elements into a structure from the Materials Project or the Crystallography Open Database and relaxing it with the learned potential PET-OMat"}, "ground_state": {"method": "r²SCAN+U", "program": "dft", "energy_above_hull_meV_per_atom": 36}, "notes_on_the_results": {"notes": ["By their coarse meshes of k-points, the list's energies can be several meV off.", "The lowest orders that were compared lie within 1 meV per magnetic atom of each other, so in this method the crystal would order only below about 10 K, if at all, unless other pairs of spins couple more strongly.", "The crystal's relaxation began in space group Cmcm with 10 atoms in the primitive cell, and didn't keep that symmetry.", "The magnetic order is undecided, since the lowest states are too close to rank with confidence. One of them has opposed spins and no net moment, and the values are for another.", "This is the lowest state found from ten collinear starts. The list's distances and energies, per Ce, are from rougher runs with fewer k-points, on the structure relaxed from parallel spins. With the full k-points, and relaxed only where that promised a gain, the best other state lies 0.7 meV per Ce higher. The gap depends on the order: in r²SCAN+U and on the same k-points, another state, with opposed spins and no net moment, has a gap that is 0.06 eV wider. The list leaves out further states, from 0.0 up.", "The electrons with a U may settle in several states, and this is the lowest that a search found in this cell. The orbitals with a U have less symmetry than the starting structure, and the atoms were free to follow. An order of f orbitals can distort a crystal far more here than it really does. The moment on Ce is the spin alone, without the orbital moment, which opposes the spin and is usually larger. A run that starts from free atoms' orbitals, with high parallel spins, ends instead in another insulating state. That lies 10 meV per atom above the lowest state that a search of the orbitals finds, with both on a starting guess that a learned potential had relaxed and DFT hadn't."]}}